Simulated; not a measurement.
{"property": "core-level binding energies and their shifts (XPS)", "surface": "amorphous InGaZnO₄ with 6.9 OH per nm²", "species": "GaCl3 (gallium trichloride), adsorbed whole. Its Ga is bonded to 1 O of the surface. It accepts 1 hydrogen bond.", "structure_from": "r²SCAN+rVV10 in our DFT code relaxed it, after a search with a learned potential. It's the lowest structure found in which the adsorbate stays whole, but the search also met a lower product of a reaction. In that functional it lies at -2.22 eV from the clean slab and the free adsorbate.", "series": ["Core levels after adsorption of compounds of Ga on amorphous InGaZnO₄ with 6.9 OH per nm², changing the ligands", "Core levels after adsorption of the compounds MCl3 on amorphous InGaZnO₄ with 6.9 OH per nm², changing the central atom M", "Core levels after adsorption of GaCl3 on hydroxylated amorphous oxides, changing the oxide"], "slab": "The slab was cut from a glass that the learned potential PET-MAD-S 1.6 quenched from the melt, and that r²SCAN+rVV10 relaxed to zero stress. Its lower part is held, and carries three split water molecules. That potential placed the water, and annealed the slab, and r²SCAN+rVV10 then chose among several forms. Here its cell has 55 O, 12 Zn, 12 In, 13 Ga, 14 H and 3 Cl in all, on 1.16 nm², which makes 0.86 of the added species per nm². This is one patch of 1.2 nm² of one glass, whose sites differ from each other and from other patches'. The clean face is metastable, as a rearranged form of a slab of 105 atoms lies about 0.4 eV lower in r²SCAN+rVV10.", "definition": "A binding energy is the energy that takes one electron out of that atom's core shell, with the other electrons relaxed and the nuclei held, as in the main line of an X-ray photoelectron spectrum (XPS). It counts from the clean face's vacuum level, with the substrate's own lines held where they are on the clean face, as spectra are aligned in practice. A measured spectrum counts from the sample's Fermi level, and so lies several eV lower, so it's the distances between the lines here, the substrate's included, that compare with one. A shift is this line less the other, so that a positive one is a higher binding energy. Its initial-state part is the change in the depth of the shell's Kohn–Sham level without a hole, and its final-state part is the rest, which is negative where the hole is better screened. Satellites, multiplets and vibrations are left out.", "method": "Plane-wave PAW DFT in VASP 6.6.1, in r²SCAN, HSE06 and PBEsol, all on that one structure, with a cutoff of 450 eV, real-space projectors, Gaussian smearing of 0.05 eV, the Γ point, and the Coulomb kernel cut off across the vacuum. The PAW files are O, Zn, In_d, Ga_d, H and Cl_GW. Each energy is the difference of two self-consistent total energies, with and without the hole (ΔSCF). The hole is spherical and has no spin, and the rest of the core is frozen. The runs have no spin. The electron leaves the slab. Our own classical correction turns the thin slab, with a hole in every cell, into a thick solid with one hole. It treats the hole as a charge in a layered dielectric (after Komsa and Pasquarello, Phys. Rev. Lett. 110, 095505, 2013), whose permittivity is the slab's own answer to a field in r²SCAN. With a hole the bands' fillings are held, with few or no empty bands, so VASP's warnings of too few bands and of their order are expected. The energy is minimised until a step gains under 3 meV, or for at most 16 steps (twice, if those still gain over 30), in PBEsol from the ground state's orbitals, and then in each other functional from the last one's. That aims at the state which grows out of the ground state, though where the hole pulls an empty level down, electrons can drift into it. Charges are Bader's, from critic2, and count the hole's own. They're only a rough guide to a shift, since a hole makes its atom's basin swell, and the border between two atoms of one element moves easily. So a species' gain of Bader electrons overstates what the hole draws from the slab, most of all where its atom is bonded to the surface. A bond here is a distance within about 0.4 Å of the sum of two covalent radii.", "scale": "The calculation gives only differences, so each functional is made to match one measured line of each element, which no shift depends on: Ga 2p3/2 at 1116.4 eV from the Fermi level in gallium (as given by the X-Ray Data Booklet), with HSE06 made to match r²SCAN on GaMe3 gas instead; Cl 2p3/2 at 207.39 eV in HCl gas (as given by Beach, 1985); O 1s at 539.9 eV in H2O gas (as given by Ozaki et al., 2016); In 3d5/2 at 443.9 eV from the Fermi level in indium (as given by the X-Ray Data Booklet), with HSE06 made to match r²SCAN on InMe3 gas instead; Zn 2p3/2 at 1021.8 eV from the Fermi level in zinc (as given by the X-Ray Data Booklet), with HSE06 made to match r²SCAN on ZnMe2 gas instead. ", "known_errors": "Our lab check was on OH, water and small molecules on oxides, half of them on TiO₂. r²SCAN missed 14 measured shifts between two lines of one element in one sample by 0.30 eV on average, or 11% of their mean size (HSE06 by 0.31 eV and PBEsol by 0.29 eV), and by 1.1 at most, and had the right sign in 14 of the 14 of 0.2 eV or more. It missed 4 distances between lines of unlike elements by 0.34 eV on average, or 0.16% (HSE06 by 0.26 eV and PBEsol by 0.53 eV), and by 0.5 at most. That met our own marks. It had no case like this one, with such a species on this sort of substrate, so these values' errors may be larger. The scale of Ga, In and Zn is set in a metallic crystal, and carries over to other materials less well. On such scales r²SCAN's binding energies of gases were off from measurements by -0.1 to +0.1 eV for Sn, -1.2 to -0.3 eV for Ti, -1.1 to -0.3 eV for Cr, +0.3 to +0.4 eV for Fe and +0.2 to +0.9 eV for Co (at most 0.3%), and no other element was tested. A distance between such a line and another element's has that error too, and shifts between like compounds should be surer. On the molecules by which we chose the PAW files, r²SCAN's shifts differed on average from those of all-electron PySCF, whose whole core relaxes, by 0.04 eV for Ga (2%; 4 molecules; 0.29 eV in the final-state part alone), 0.09 eV for Cl (3%; 7 molecules; 0.03 eV in the final-state part alone), 0.03 eV for O (2%; 8 molecules; 0.05 eV in the final-state part alone), 0.04 eV for In (2%; 3 molecules; 0.08 eV in the final-state part alone) and 0.14 eV for Zn (6%; 3 molecules; 0.29 eV in the final-state part alone). In tests on a few insulators and semiconductors, a line moved by 0.03 eV on average and 0.16 at most with the holes twice as far apart, at the same coverage (21 holes, in PBEsol); by 0.03 eV on average and 0.10 at most with a thicker slab (9 holes, in PBEsol); by 0.01 eV on average and 0.08 at most with a finer k-mesh (15 holes, in PBEsol); by 0.03 eV on average and 0.13 at most with a cutoff of 600 eV and exact projectors (9 holes, in r²SCAN). Between our thin slabs of one compound, the distance of the substrate's own lines from each other varies by up to about 0.4 eV (0.7 in SrTiO₃). No shift of a surface species from a free molecule was checked against measurements, and such a one also has the error of the face's vacuum level. The lines are for this coverage, and include the field of the species in the other cells. In three PBEsol tests outside metals, a quarter of the coverage moved a line by 0.14 to 0.37 eV, or 14 to 27% of the species' change to the vacuum level. A line also depends on its structure: bonds 0.02 Å shorter moved one molecule's Hf 4f by 0.22 eV.", "substrate": {"about": "Its own lines are of a hole on one atom near the clean slab's middle, which is only 5 Å under its outermost atoms, moved by their initial-state shifts to the mean of that element's atoms there.", "binding_energy_eV": {"In 3d5/2": {"r²SCAN": 448.97, "HSE06": 449.05, "PBEsol": 448.82}, "Ga 2p3/2": {"r²SCAN": 1121.72, "HSE06": 1121.84, "PBEsol": 1121.49}, "Zn 2p3/2": {"r²SCAN": 1025.85, "HSE06": 1025.97, "PBEsol": 1025.75}, "O 1s": {"r²SCAN": 534.55, "HSE06": 534.54, "PBEsol": 534.64}}, "standard_deviation_of_those_atoms'_levels_in_r²SCAN_eV": {"In": 0.35, "Ga": 0.36, "Zn": 0.21, "O": 0.43}, "electronic_permittivity_in_the_slab's_middle_in_r²SCAN": 4.0, "change_of_the_vacuum_level_from_the_clean_face's_in_r²SCAN_eV": 0.63}, "lines": [{"line": "Ga 2p3/2", "atom": "Ga1", "which_is": "Ga in GaCl3, bonded to 3 Cl, and to O of the surface", "atoms_like_it_with_itself": 1, "bond_lengths_ang": {"Cl": [2.13, 2.17, 2.19], "surface O": [1.89]}, "height_over_the_clean_face's_outermost_heavy_atom_ang": 1.3, "binding_energy_eV": {"r²SCAN": 1123.71, "HSE06": 1123.85, "PBEsol": 1123.39}, "shifts": [{"from": "the substrate's own line", "eV": {"r²SCAN": 1.99, "HSE06": 2.0, "PBEsol": 1.9}, "initial-state_part_in_r²SCAN_eV": 1.65, "final-state_part_in_r²SCAN_eV": 0.34}], "in_r²SCAN": {"bader_charge_without_and_with_the_hole_e": [1.69, 2.0], "species'_gain_of_bader_electrons_with_the_hole": 0.18, "correction_for_the_hole's_images_already_included_eV": 3.12}}, {"line": "Cl 2p3/2", "atom": "Cl2", "which_is": "Cl in GaCl3, bonded to Ga", "atoms_like_it_with_itself": 1, "bond_lengths_ang": {"Ga": [2.13]}, "height_over_the_clean_face's_outermost_heavy_atom_ang": 3.1, "binding_energy_eV": {"r²SCAN": 204.16, "HSE06": 204.21, "PBEsol": 204.1}, "in_r²SCAN": {"bader_charge_without_and_with_the_hole_e": [-0.58, 0.14], "species'_gain_of_bader_electrons_with_the_hole": 0.12, "correction_for_the_hole's_images_already_included_eV": 3.32}}, {"line": "Cl 2p3/2", "atom": "Cl3", "which_is": "Cl in GaCl3, bonded to Ga", "atoms_like_it_with_itself": 2, "bond_lengths_ang": {"Ga": [2.17]}, "hydrogen_bonds": ["accepted from O, 2.20 Å from the H"], "height_over_the_clean_face's_outermost_heavy_atom_ang": 1.3, "binding_energy_eV": {"r²SCAN": 204.4, "HSE06": 204.45, "PBEsol": 204.34}, "in_r²SCAN": {"bader_charge_without_and_with_the_hole_e": [-0.6, 0.11], "species'_gain_of_bader_electrons_with_the_hole": 0.12, "range_of_the_like_atoms'_initial-state_shifts_from_this_one_eV": [0.0, 0.09], "correction_for_the_hole's_images_already_included_eV": 3.12}}, {"line": "O 1s", "atom": "O4", "which_is": "surface O bonded to H and Ga, and to Ga of the species", "atoms_like_it_with_itself": 1, "bond_lengths_ang": {"H": [1.01], "Ga": [1.85], "species Ga": [1.89]}, "hydrogen_bonds": ["donated to O, 1.64 Å from the H"], "height_over_the_clean_face's_outermost_heavy_atom_ang": -0.2, "binding_energy_eV": {"r²SCAN": 537.62, "HSE06": 537.67, "PBEsol": 537.53}, "shifts": [{"from": "the substrate's own line", "eV": {"r²SCAN": 3.07, "HSE06": 3.14, "PBEsol": 2.88}, "initial-state_part_in_r²SCAN_eV": 1.86, "final-state_part_in_r²SCAN_eV": 1.21}], "in_r²SCAN": {"bader_charge_without_and_with_the_hole_e": [-1.33, null], "correction_for_the_hole's_images_already_included_eV": 2.92}}], "agreement_of_the_functionals": {"shifts_whose_sign_they_agree_on": 2, "shifts_whose_sign_they_disagree_on": 0, "their_mean_span": "0.18 eV, or 7% of the shifts' mean size"}, "clean_face's_top_atoms'_binding_energies_in_r²SCAN_eV": ["O bonded to H, Ga and In, 2.7 Å deep: 535.99", "O bonded to H, Ga and In, 0.3 Å deep: 537.20", "Ga bonded to 4 O, 2.0 Å deep: 1121.90", "Ga bonded to 4 O, 2.5 Å deep: 1122.23", "O bonded to H and Ga, 0.0 Å deep: 536.09", "O bonded to H and Ga, 0.4 Å deep: 536.46", "O bonded to H and 2 Zn, 1.8 Å deep: 536.45", "O bonded to H, In and Zn, 0.5 Å deep: 535.83", "Ga bonded to 5 O, 1.8 Å deep: 1122.26"], "structure": {"about": "In Å, with z along the outward normal. The atoms with lines are numbered, and the rest of the species and the slab's nearest atoms follow.", "cell_ang": [[10.829, 0.0, 0.0], [0.318, 10.751, 0.0], [0.0, 0.0, 25.0]], "atoms": ["Ga1 0.00 0.00 0.00", "Cl2 0.74 0.89 1.80", "Cl3 -2.14 -0.38 0.02", "O4 0.28 1.23 -1.41", "Cl 1.22 -1.68 -0.72", "H -0.13 2.14 -1.36", "Ga 1.78 1.30 -2.49", "H -2.86 -1.47 -1.75", "O -0.55 3.70 -1.69", "O 1.65 2.82 -3.49", "Ga 1.65 -1.79 -3.75", "O -3.13 -1.99 -2.53", "O 2.39 -0.15 -3.40", "H 4.40 -0.88 -0.82", "H -0.55 4.38 -1.02", "O 3.53 1.56 -1.88", "Ga 0.31 4.07 -3.28", "O -0.16 -2.16 -3.80", "O 3.00 -3.01 -3.34"]}, "run_times": ["the ground state of a slab in VASP, in PBEsol and then r²SCAN and then HSE06, with its answer to a field (109 atoms): 1,278 s on 16 vCPUs (AMD EPYC).", "a core hole of a slab in VASP, in PBEsol and then r²SCAN and then HSE06, 4 runs (109 atoms): 1,197 to 1,731 s each on 16 vCPUs (AMD EPYC, Intel Xeon)."]}